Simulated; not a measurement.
{"formula": "Cs2UAs2S6", "space_group": "C2/m", "property": "Bader charges", "method": {"name": "r²SCAN+rVV10, with Bader's analysis of the density", "program": "our DFT code", "known_error": "In our tests on over 100 crystals, our DFT code's and VASP's mean charges of an element differed by 0.01 e in the median, and by about 0.3 e at most, in perchlorates, where our DFT code's match a calculation with all the electrons."}, "notes": ["A Bader charge is not an oxidation state: in a salt it's usually smaller, and in an alloy it also counts how the atoms share the space.", "Our own script averages the atoms' charges, and gives any maximum of the density on a bond between two like atoms of a non-metal or metalloid to those atoms.", "The values leave out spin–orbit coupling.", "The remaining notes are on the crystal's structure and ground state.", "With spin–orbit coupling a gap in r²SCAN+rVV10 is usually too narrow, so it needn't be nearer the real one than the gap without."], "caution": "The crystal's structure or ground state is in some doubt; see the notes after the results.", "values": {"mean_charges_e": {"Cs": 0.83, "U": 2.16, "As": 0.6, "S": -0.84}, "mean_basin_volumes_Å3": {"Cs": 38.1, "U": 17.9, "As": 25.5, "S": 33.1}}, "structure": {"cell": {"a": 15.129, "b": 6.992, "c": 7.091, "beta": 113.33}, "sites": [["Cs", "4i", 0.2529, 0, 0.7802], ["U", "2a", 0, 0, 0], ["As", "4i", 0.4657, 0, 0.6329], ["S", "4i", 0.1645, 0, 0.2439], ["S", "8j", 0.0618, 0.2616, 0.8092]], "relaxed_in": "r²SCAN+rVV10", "starting_structure": "a calculated one from the Alexandria database"}, "ground_state": {"method": "r²SCAN+rVV10", "program": "our DFT code", "energy_above_hull_meV_per_atom": 98, "magnetic_order": "none"}, "notes_on_the_results": {"notes": ["The remaining notes are on the crystal's structure and ground state.", "At its size, the gap in r²SCAN+rVV10 is typically 20 to 40% too narrow, by our tests, and can be under half the real one."]}, "run_times": {"this_property": ["Our DFT code, r²SCAN+rVV10 single point with Bader charges (11 atoms, 120 k-points): 16 s on 16 vCPUs (Intel Xeon)."]}}